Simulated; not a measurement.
{"formula": "FrZnCmS3", "space_group": "Cmcm", "property": "electric field gradients and quadrupole couplings", "method": {"name": "r²SCAN+rVV10", "program": "dft", "known_error": "In our tests on 74 crystals, none a known magnet or with a U, 83 quadrupole couplings lay typically 10% from the measured ones, but small ones can be far off, and in four salts with nearly degenerate d orbitals Fe's Mössbauer splittings were mostly 1.6 to 3 times too large."}, "notes": ["The gradients are for atoms at rest. Vzz is the tensor's principal value of largest size. A coupling is the size of eQVzz/h, for the isotope's tabulated quadrupole moment Q (Stone, IAEA, INDC(NDS)-0833, 2021). A site's number counts its element's sites in the structure's order.", "Spin–orbit coupling is left out, which can move the gradients at and beside Cm. In our tests it moved some heavy elements' by next to nothing, and Bi's in Bi₂Se₃ by over half.", "We haven't compared a gradient at Fr with measurement, so the known error doesn't cover it.", "The gradients are those of the magnetic state, whose order, uneven filling of the orbitals or slight distortion can give a site a gradient or an asymmetry that the structure's symmetry forbids. Where it makes a site's atoms differ, the largest is given. An NQR line leaves out the hyperfine field of that order, which would split it.", "The remaining notes are on the crystal's structure and ground state.", "Nearly all the compounds of Cm and Fr from which the hull is built are copies of like elements' compounds, so a missing competing phase is likelier than usual.", "The gap in r²SCAN+rVV10 is typically 20 to 30% too narrow, by our tests.", "With spin–orbit coupling a gap in r²SCAN+rVV10 is usually too narrow, so it needn't be nearer the real one than the gap without.", "r²SCAN+rVV10 can choose the wrong magnetic order, or give one to a crystal that really has none."], "caution": "The crystal's structure or ground state is in some doubt; see the notes after the results.", "values": {"sites": {"Fr": {"Vzz_1e21_V_per_m2": 15.4, "asymmetry": 0.61}, "Zn": {"Vzz_1e21_V_per_m2": -5.11, "asymmetry": 0.02, "Vzz_axis": "along c", "isotope": "67Zn", "quadrupole_coupling_size_MHz": 15.1, "highest_NQR_line_MHz": 4.52}, "Cm": {"Vzz_1e21_V_per_m2": null}, "S1": {"Vzz_1e21_V_per_m2": 6.19, "asymmetry": 0.53, "isotope": "33S", "quadrupole_coupling_size_MHz": 10.4, "highest_NQR_line_MHz": 5.43}, "S2": {"Vzz_1e21_V_per_m2": 7.28, "asymmetry": 0.05, "isotope": "33S", "quadrupole_coupling_size_MHz": 12.2, "highest_NQR_line_MHz": 6.11}}}, "structure": {"cell": {"a": 4.062, "b": 15.562, "c": 10.731}, "sites": [["Fr", "4c", 0, 0.2623, 0.25], ["Zn", "4c", 0, 0.5417, 0.25], ["Cm", "4a", 0, 0, 0], ["S", "4c", 0, 0.9523, 0.25], ["S", "8f", 0, 0.3847, 0.564]], "relaxed_in": "r²SCAN+rVV10", "starting_structure": "a guess, made by putting other elements into another crystal's structure, with its cell estimated from like compounds, by learned potentials and a fit to DFT's volumes"}, "ground_state": {"method": "r²SCAN+rVV10", "program": "dft", "energy_above_hull_meV_per_atom": 0, "magnetic_order": "antiferromagnetic"}, "notes_on_the_results": {"notes": ["In 10²¹ V/m², Vzz comes out as +14.8 (asymmetry 0.40) at Cm. That isn't given as a value, since the f shell may be partly filled, and this calculation can't be relied on for which of its orbitals are filled.", "The remaining notes are on the crystal's structure and ground state.", "The ground state's band edges weren't searched for again with spin–orbit coupling, so its gap with that may be too wide."]}, "run_times": {"this_property": ["r²SCAN+rVV10 single point with electric field gradients (24 atoms, 72 k-points, spin-polarised): 91 s on 16 vCPUs (Intel Xeon)."]}}